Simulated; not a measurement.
{"formula": "InSe3", "space_group": "P1", "property": "effective masses", "method": {"name": "r²SCAN+rVV10 without spin–orbit coupling or phonons, as the bare bands' conductivity masses, averaged over each edge's carriers at 300 K", "program": "The DFT code and BoltzTraP2 26.3.1", "known_error": "In our tests against HSE06 with spin–orbit coupling, r²SCAN's mean masses were 8% off for the electrons of 12 semiconductors and 13% off for the holes of nine, which were mostly too light."}, "notes": ["A carrier's mass is the harmonic mean over directions.", "The distance to the next band is the least at one k-point, among the states within 0.1 eV of the edge.", "Spin–orbit coupling on its heavy atoms can change the masses markedly.", "Coordinates of k are in the reciprocal axes of the conventional cell.", "The remaining notes are on the crystal's structure and ground state.", "The gap in r²SCAN+rVV10 is typically 20 to 30% too narrow, by our tests."], "structure": {"cell": {"a": 5.787, "b": 5.901, "c": 7.24, "alpha": 90.81, "beta": 93.73, "gamma": 104.61}, "sites": [["In", "1a", 0, 0, 0], ["In", "1a", 0.3507, 0.5969, 0.7395], ["Se", "1a", 0.0076, 0.5737, 0.946], ["Se", "1a", 0.4418, 0.2486, 0.9502], ["Se", "1a", 0.4413, 0.521, 0.4055], ["Se", "1a", 0.6388, 0.0351, 0.7521], ["Se", "1a", 0.8409, 0.7524, 0.4572], ["Se", "1a", 0.8791, 0.1167, 0.316]], "relaxed_in": "r²SCAN+rVV10", "starting_structure": "a calculated one from the Alexandria database"}, "values": {"electron_mass_mₑ": 0.42, "electron_masses_by_direction_mₑ": {"at 13° from [10−1]": 0.29, "at 22° from [111]": 0.49, "at 21° from [01−1]": 0.61}, "electron_density_of_states_mass_mₑ": 0.65, "effective_density_of_conduction_states_at_300_K_per_cm3": 1.3e+19, "conduction_bottom_at": "near k = (0.26, −0.28, 0.02)", "distance_to_the_next_conduction_band_eV": 0.67, "hole_mass_mₑ": 1.1, "hole_masses_by_direction_mₑ": {"at 12° from [10−1]": 0.68, "at 19° from [1−10]": 1.2, "at 23° from [110]": 2.3}, "hole_density_of_states_mass_mₑ": 1.8, "effective_density_of_valence_states_at_300_K_per_cm3": 6.2e+19, "valence_top_at": "near k = (0.46, −0.31, 0.09)", "distance_to_the_next_valence_band_eV": 0.23}, "ground_state": {"method": "r²SCAN+rVV10", "program": "dft", "energy_above_hull_meV_per_atom": 118, "magnetic_order": "none"}, "notes_on_the_results": {"notes": ["The remaining notes are on the crystal's structure and ground state.", "Another structure of this formula, one from Alexandria in space group P1 too but with its atoms arranged differently, lies 56 meV per atom below the crystal."]}, "run_times": {"this_property": ["r²SCAN+rVV10 single point with band energies, 5 runs (8 atoms, 48 k-points): from 7 s (bands at 106 k-points) to 27 s (bands at 320 k-points) on 16 vCPUs (AMD EPYC), summing to 85 s.", "r²SCAN+rVV10 single point with band energies (8 atoms, 48 k-points, bands at 2 k-points): 16 s on 4 vCPUs (AMD EPYC).", "BoltzTraP2, band interpolation and Boltzmann transport (8 atoms, 3 bands, 594 irreducible k-points): 8 s on 4 vCPUs (AMD EPYC).", "Together these used 24 vCPU-minutes."]}}